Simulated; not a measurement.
{"formula": "Sr4Sb6O19", "space_group": "I23", "property": "dielectric response", "method": {"name": "r²SCAN perturbation theory, at 0 K", "program": "dft", "known_error": "In our tests against measurements, in r²SCAN, electronic permittivities of main-group and closed-shell compounds were typically 4% too high (65 crystals), and static ones under 20 were 4% off (85, mostly measured at room temperature)."}, "notes": ["The indices and the reflectance, at normal incidence, hold well below the gap and above the vibrations, and the polarisability is by Clausius and Mossotti's relation.", "Tensors have x along a and y in the plane of a and b, and a Born tensor is that of the atom at its site's listed position, with a row for each direction of the field. An element's sites are numbered in the structure's order.", "The listed frequencies are harmonic, at Γ and transverse, with each degenerate set given once. Stability away from Γ wasn't calculated.", "The static permittivity is for a cell that keeps its shape, so it leaves out any part from a piezoelectric strain.", "The values leave out spin–orbit coupling.", "The remaining notes are on the crystal's structure and ground state.", "The gap in r²SCAN is typically 20 to 30% too narrow, by our tests."], "structure": {"cell": {"a": 9.382}, "sites": [["Sr", "8c", 0.147, 0.147, 0.147], ["Sb", "12e", 0.162, 0.5, 0], ["O", "2a", 0, 0, 0], ["O", "12d", 0.3599, 0, 0], ["O", "24f", 0.0108, 0.2885, 0.6657]], "relaxed_in": "r²SCAN", "starting_structure": "a calculated one from the Alexandria database"}, "values": {"static_permittivity": 10.6, "electronic_permittivity": 3.41, "ionic_permittivity": 7.2, "refractive_index": 1.85, "principal_refractive_indices": [1.846, 1.846, 1.846], "birefringence": 0.0, "reflectance_below_the_gap": 0.088, "electronic_polarisability_Å3_per_formula_unit": 43.9, "static_permittivity_tensor": [[10.6, 0, 0], [0, 10.6, 0], [0, 0, 10.6]], "electronic_permittivity_tensor": [[3.41, 0, 0], [0, 3.41, 0], [0, 0, 3.41]], "born_charges_e": [{"site": "Sr", "mean": 2.52, "tensor": [[2.52, -0.09, 0.03], [0.03, 2.52, -0.09], [-0.09, 0.03, 2.52]]}, {"site": "Sb", "mean": 4.61, "tensor": [[5.17, 0, 0], [0, 3.64, 0.04], [0, -0.1, 5.02]]}, {"site": "O1", "mean": -2.27}, {"site": "O2", "mean": -1.88, "tensor": [[-1.83, 0, 0], [0, -1.53, -0.16], [0, -0.14, -2.28]]}, {"site": "O3", "mean": -2.02, "tensor": [[-1.3, -0.08, 0.12], [-0.13, -2.86, -0.55], [0.12, -0.54, -1.88]]}], "infrared_active_frequencies_cm-1": [79, 92, 109, 130, 158, 192, 199, 207, 276, 297, 350, 359, 373, 435, 466, 482, 541, 557, 584, 662, 705, 770], "permittivity_that_each_adds": [0.5, 1.19, 0.15, 0.09, 0.6, 1.31, 0.01, 0.0, 0.0, 0.22, 0.57, 0.59, 0.66, 0.07, 0.0, 0.04, 0.32, 0.37, 0.06, 0.42, 0.0, 0.01], "other_optical_frequencies_cm-1": [124, 139, 185, 235, 306, 338, 454, 487, 576, 606, 639, 782], "highest_polar_longitudinal_frequency_cm-1": 777}, "ground_state": {"method": "r²SCAN", "program": "dft", "energy_above_hull_meV_per_atom": 32, "magnetic_order": "none"}, "notes_on_the_results": {"notes": ["Of the 7.20 that the ions add to the mean permittivity, 1.31 comes from the vibration at 192 cm⁻¹ (kinetic energy 63% Sb and 35% O), 1.19 from that at 92 cm⁻¹ (75% Sr, 13% Sb and 12% O) and 0.66 from that at 373 cm⁻¹ (87% O and 11% Sb). The lowest vibration that adds 0.1 or more is at 79 cm⁻¹ (57% Sr, 22% O and 22% Sb), and adds 0.50. The polar vibrations' mean frequency, weighted by what each adds and taken over inverse squares, is 150 cm⁻¹.", "The lowest optical vibration's kinetic energy is 57% Sr, 22% O and 22% Sb, and the highest one's 97% O."]}, "run_times": {"this_property": ["r²SCAN DFPT Γ-point phonons, permittivity and Born charges with their ground state (29 atoms, 32 k-points, further k-points of its own for the field's response): 81 s on 16 vCPUs (Intel Xeon)."]}}